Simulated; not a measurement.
{"formula": "C6H18N4O7S2", "space_group": "P-1", "property": "orbital make-up of the electronic states", "method": {"name": "r²SCAN+rVV10, with Löwdin's projections of the states", "program": "our DFT code", "known_error": "In our tests on 61 crystals, our DFT code and VASP agreed within 0.05 eV on a centre and 1 point on a share nine times in ten, but another choice of orbitals often changes a share by 10 to 60% of itself, and typically moves a centre by 0.1 eV, or by 0.3 for an early metal's d and 0.7 for a metal's p."}, "notes": ["Our DFT code projects the states on free atoms' orbitals, made orthogonal by Löwdin's method, and our own script averages over energy, so counts and shares are approximate.", "A shell's centre is the mean energy of the middle 80% of its filled states, over all its element's atoms, and its marks are the means around their 10% and 90% points. Its count includes its share of the bonds, so a formally empty shell has one too.", "Energies are from the valence-band top, and states are counted down to −12 eV. A shell may have gaps between its marks, so its centre is a mean and needn't be a level. Weight in a distant band can pull a mark far out, and the centre too.", "The shares of the highest filled and the lowest empty state are means over any states that are degenerate with them. Those within 0.3 eV can differ, since a flatter band nearby can outweigh that state.", "The rest of the states lies in shells that aren't named, such as most elements' outer s, or in no orbital, as between the atoms.", "The remaining notes are on the crystal's structure and ground state.", "In a crystal of molecules, the gap in r²SCAN+rVV10 was typically 35 to 45% narrower than by G₀W₀ in our tests."], "caution": "Some of these results are doubtful; see the notes after them.", "values": {"filled_shells": {"C 2p": {"electrons_per_atom": 3.1, "centre_eV": -5.52, "lower_mark_eV": -8.2, "upper_mark_eV": -4.0}, "H 1s": {"electrons_per_atom": 0.6, "centre_eV": -5.62, "lower_mark_eV": -9.0, "upper_mark_eV": -4.0}, "O 2p": {"electrons_per_atom": 4.6, "centre_eV": -3.98, "lower_mark_eV": -8.0, "upper_mark_eV": -1.2}, "N 2p": {"electrons_per_atom": 2.7, "centre_eV": -5.84, "lower_mark_eV": -9.1, "upper_mark_eV": -2.5}, "S 3p": {"electrons_per_atom": 1.4, "centre_eV": -7.79, "lower_mark_eV": -10.9, "upper_mark_eV": -5.0}}, "shares_within_0.3_eV_of_the_valence_band_top_percent": {"O 2p": 98, "C 2p": 1, "the rest": 1}, "shares_within_0.3_eV_of_the_conduction_band_bottom_percent": {"O 2p": 34, "N 2p": 29, "S 3p": 14, "H 1s": 4, "C 2p": 2, "the rest": 17}, "shares_of_the_highest_filled_state_percent": {"O 2p": 98, "C 2p": 1, "the rest": 1}, "shares_of_the_lowest_empty_state_percent": {"O 2p": 31, "N 2p": 27, "S 3p": 15, "H 1s": 5, "C 2p": 2, "the rest": 20}}, "structure": {"cell": {"a": 5.631, "b": 10.41, "c": 11.615, "alpha": 105.52, "beta": 101.76, "gamma": 97.95}, "sites": [["C", "2i", 0.0922, 0.3012, 0.0196], ["C", "2i", 0.1903, 0.2875, 0.3675], ["C", "2i", 0.2369, 0.6751, 0.1452], ["C", "2i", 0.3256, 0.838, 0.0343], ["C", "2i", 0.3174, 0.1794, 0.527], ["C", "2i", 0.3775, 0.6571, 0.5109], ["H", "2i", 0.0326, 0.3772, 0.086], ["H", "2i", 0.0342, 0.2039, 0.3164], ["H", "2i", 0.0945, 0.6252, 0.1786], ["H", "2i", 0.1366, 0.3591, 0.4401], ["H", "2i", 0.1441, 0.1055, 0.486], ["H", "2i", 0.1624, 0.2277, 0.0616], ["H", "2i", 0.2292, 0.3503, 0.9827], ["H", "2i", 0.2342, 0.698, 0.4632], ["H", "2i", 0.2548, 0.9142, 0.997], ["H", "2i", 0.2591, 0.3392, 0.3075], ["H", "2i", 0.2953, 0.6013, 0.0766], ["H", "2i", 0.293, 0.2663, 0.5969], ["H", "2i", 0.3191, 0.6192, 0.5817], ["H", "2i", 0.3616, 0.7576, 0.9621], ["H", "2i", 0.3971, 0.7324, 0.2199], ["H", "2i", 0.4274, 0.5778, 0.4433], ["H", "2i", 0.4627, 0.1332, 0.5661], ["H", "2i", 0.4935, 0.8826, 0.1081], ["O", "2i", 0.0562, 0.0128, 0.8735], ["O", "2i", 0.1125, 0.4872, 0.6849], ["O", "2i", 0.1319, 0.1794, 0.7609], ["O", "2i", 0.2879, 0.9157, 0.618], ["O", "2i", 0.3029, 0.5237, 0.8771], ["O", "2i", 0.4652, 0.1482, 0.2116], ["O", "2i", 0.5118, 0.5045, 0.738], ["N", "2i", 0.134, 0.7716, 0.0833], ["N", "2i", 0.2806, 0.9674, 0.3011], ["N", "2i", 0.3086, 0.5053, 0.7666], ["N", "2i", 0.3943, 0.2332, 0.4305], ["S", "2i", 0.0348, 0.9017, 0.196], ["S", "2i", 0.478, 0.0972, 0.315]], "relaxed_in": "r²SCAN+rVV10", "starting_structure": "a measured one from the Crystallography Open Database"}, "ground_state": {"method": "r²SCAN+rVV10", "program": "our DFT code", "energy_above_hull_meV_per_atom": 354, "magnetic_order": "none"}, "notes_on_the_results": {"notes": ["What a shell has below the lowest energy that is counted, as in the 2s bands of N, O and F, is left out, so its count can be short. That limit may run through a band here, so the marks and centres of S 3p may depend on it."]}, "run_times": {"this_property": ["Our DFT code, r²SCAN+rVV10 single point with density of states (74 atoms, 45 k-points, 330-point k-mesh for the density of states): 2.3 min on 16 vCPUs (AMD EPYC)."]}}